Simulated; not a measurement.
{"formula": "Na2B4O7", "space_group": "P-1", "property": "relaxed structure and ground state", "method": {"name": "optB88-vdW", "program": "VASP 6.6.1", "in_general": "The crystal is relaxed with density functional theory in VASP, a plane-wave PAW code, using optB88-vdW, a nonlocal van der Waals functional, with spin. DFT starts from a learned potential's guess (PET-MAD or PET-OMat) where that lies near the starting structure, and from the starting structure too where the guess goes far. A few collinear magnetic orders are tried wherever a moment survives, and the relaxation keeps the starting symmetry unless such an order lowers it. All this is at 0 K, for perfectly ordered crystals, without zero-point energy, spin–orbit coupling or a Hubbard U. VASP gives the energies, forces and stresses, and our own optimiser moves the atoms and the cell, with the stress corrected for the finite cutoff."}, "structure": {"cell": {"a": 6.534, "b": 8.59, "c": 10.475, "alpha": 93.44, "beta": 94.87, "gamma": 90.65}, "sites": [["Na", "2i", 0.0283, 0.0369, 0.2654], ["Na", "2i", 0.0573, 0.5776, 0.645], ["Na", "2i", 0.3225, 0.1596, 0.4809], ["Na", "2i", 0.3899, 0.3741, 0.8844], ["B", "2i", 0.1109, 0.3232, 0.0761], ["B", "2i", 0.1551, 0.7368, 0.0943], ["B", "2i", 0.1751, 0.7794, 0.4791], ["B", "2i", 0.2491, 0.7416, 0.8706], ["B", "2i", 0.3474, 0.5529, 0.3719], ["B", "2i", 0.3859, 0.8123, 0.3027], ["B", "2i", 0.4304, 0.3211, 0.2295], ["B", "2i", 0.4484, 0.9515, 0.784], ["O", "2i", 0.0289, 0.8224, 0.5512], ["O", "2i", 0.0247, 0.7095, 0.8372], ["O", "2i", 0.0502, 0.3076, 0.944], ["O", "2i", 0.1906, 0.7987, 0.217], ["O", "2i", 0.1976, 0.6119, 0.4489], ["O", "2i", 0.2838, 0.9073, 0.8468], ["O", "2i", 0.3022, 0.7195, 0.01], ["O", "2i", 0.3081, 0.3688, 0.1106], ["O", "2i", 0.3199, 0.8763, 0.4281], ["O", "2i", 0.3521, 0.3957, 0.3483], ["O", "2i", 0.3575, 0.6377, 0.786], ["O", "2i", 0.3983, 0.1504, 0.2455], ["O", "2i", 0.4491, 0.1012, 0.7446], ["O", "2i", 0.4722, 0.6542, 0.3177]], "relaxed_in": "optB88-vdW", "starting_structure": "a measured one from the Crystallography Open Database", "before_relaxation": {"space_group": "P-1", "cell": {"a": 6.549, "b": 8.626, "c": 10.491, "alpha": 93.25, "beta": 94.87, "gamma": 90.84}, "sites": [["Na", "2i", 0.0229, 0.0362, 0.2725], ["Na", "2i", 0.0608, 0.5781, 0.6437], ["Na", "2i", 0.3247, 0.1606, 0.4823], ["Na", "2i", 0.3898, 0.367, 0.8875], ["B", "2i", 0.1079, 0.3192, 0.0778], ["B", "2i", 0.1555, 0.7444, 0.0909], ["B", "2i", 0.1715, 0.7778, 0.4741], ["B", "2i", 0.2507, 0.7399, 0.8685], ["B", "2i", 0.3445, 0.556, 0.3666], ["B", "2i", 0.3817, 0.8155, 0.2994], ["B", "2i", 0.4291, 0.3227, 0.2288], ["B", "2i", 0.4489, 0.9466, 0.7797], ["O", "2i", 0.0253, 0.8189, 0.5449], ["O", "2i", 0.0281, 0.7053, 0.8351], ["O", "2i", 0.049, 0.2966, 0.9473], ["O", "2i", 0.1913, 0.8067, 0.2124], ["O", "2i", 0.1965, 0.6127, 0.4443], ["O", "2i", 0.284, 0.9026, 0.8408], ["O", "2i", 0.3016, 0.7226, 0.008], ["O", "2i", 0.3049, 0.3636, 0.1101], ["O", "2i", 0.3144, 0.8756, 0.4243], ["O", "2i", 0.3513, 0.4007, 0.345], ["O", "2i", 0.3607, 0.6348, 0.7879], ["O", "2i", 0.4005, 0.1544, 0.2497], ["O", "2i", 0.4516, 0.096, 0.7425], ["O", "2i", 0.4653, 0.6584, 0.3116]]}}, "values": {"volume_Å3_per_atom": 11.24, "density_g_per_cm3": 2.29, "formation_energy_eV_per_atom": -2.537, "band_gap_eV": 4.58, "least_direct_gap_eV": 4.63, "magnetic_order": "none"}, "measured": ["Measured at 298 K: a = 6.549 Å, b = 8.626 Å, c = 10.491 Å, α = 93.25°, β = 94.87° and γ = 90.84° (Nishiyasu and Kyono, Journal of Mineralogical and Petrological Sciences, 2023; COD 1570775). The relaxed volume is 0.8% smaller. In the measured cell, the relaxed fractional coordinates put every atom within 0.11 Å of its measured place."], "notes_on_the_results": {"notes": ["Relaxed Na₂B₄O₇: space group P-1, 52 atoms in the primitive cell, 11.24 Å³ per atom, 2.29 g/cm³", "Neighbours: Na1 has 6 O at 2.27 to 2.87 Å [1 more O at 3.32 Å]. Na2 has 6 O at 2.28 to 2.69 Å. Na3 and Na4 have 7 O at 2.30 to 2.94 Å [more O from 3.25 Å]. B1, B2, B3, B5 and B8 have 3 O at 1.31 to 1.47 Å. B4, B6 and B7 have 4 O at 1.44 to 1.50 Å. O1 has 1 B at 1.31 Å and 3 Na (1 at 2.27, 1 at 2.30 and 1 at 2.38 Å). O2, O5, O10 and O11 have 2 B at 1.36 to 1.50 Å (117 to 124° apart) and 2 Na at 2.28 to 2.69 Å. O3, O4, O6 and O7 have 2 B at 1.36 to 1.50 Å (118 to 130° apart) and 1 Na at 2.34 to 2.43 Å. O8 and O14 have 2 B at 1.36 to 1.50 Å (114 to 124° apart) and 2 Na (1 at 2.37 to 2.48 and 1 at 2.81 to 2.94 Å). O9 has 2 B at 1.41 and 1.49 Å (113° apart) and 3 Na (1 at 2.46, 1 at 2.48 and 1 at 2.87 Å). O12 and O13 have 2 B at 1.37 to 1.50 Å (119 to 129° apart) and 2 Na at 2.55 to 2.89 Å. The shortest Na–B distance is 2.68 Å and Na–Na 2.97 Å.", "Formation energy: −2.537 eV per atom, from bcc Na (space group Im-3m), α-rhombohedral B (space group R-3m) and O₂ molecules.", "Magnetism: no moments survive from a start with parallel spins.", "Band gap (optB88-vdW): 4.58 eV, indirect, from the zone-boundary point k = (0, 0.5, −0.5) to Γ. The least direct gap is 4.63 eV, at Γ. Here k is in the reciprocal axes of the conventional cell."]}, "run_times": {"this_calculation": ["The learned potential PET-MAD, first guess at the structure, which DFT may not use (52 atoms): 20 s on 4 vCPUs (Intel Xeon).", "VASP, optB88-vdW single point, 2 runs (52 atoms): 4.2 min (12 k-points, spin-polarised, light settings) and 8.2 min (40 k-points) on 32 vCPUs (Intel Xeon).", "The learned potential PET-OMat, finite-difference Hessian to precondition DFT's relaxation (52 atoms): 42 s on 4 vCPUs (AMD EPYC).", "VASP, optB88-vdW relaxation (52 atoms, 12 k-points, 5 steps): 17 min on 32 vCPUs (AMD EPYC).", "VASP, optB88-vdW single point with band energies (52 atoms, 18 k-points, bands at 109 k-points): 15 min on 32 vCPUs (AMD EPYC).", "Together these used 24 vCPU-hours."]}}